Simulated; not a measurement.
{"layers_of": "NH2", "formula": "H2N", "series": "Only the coverage changes.", "face": "ε-TaN(10-11)", "about": "Part of a network of reactions for the thermal atomic layer deposition of TaN on itself. The slab was cut from the crystal at rev-vdW-DF2's lattice (a = 5.210, c = 2.913 Å), and is 9.2 Å thick, with its lowest 58% of atoms held and N outermost. In rev-vdW-DF2 it had the lowest surface energy of 12 endings with the film's own formula, of 4 low-index faces that aren't polar, each in its smallest cell. In rev-vdW-DF2's tests of this slab with Cl, CO and an adatom, a finer k-mesh than the energies' moved an energy of adsorption by up to 0.02 eV (0.7%), a wider cell (where the site was the same) by 0.006 eV (0.3%), and more held layers by 0.03 eV (1.1%), where the percentages are of those energies' mean size. Vibrations are taken on a rigid slab, so by the reduced mass the stretch of a bond to one of its N, other than H's, can be a quarter or more too low. The film is taken to be this form of the crystal, though it may grow in another, or be amorphous.", "method": "Plane-wave PAW DFT in our DFT code. rev-vdW-DF2 made the structures and vibrations, from starts that learned potentials proposed, and r²SCAN+rVV10, optB88-vdW and RPBE are single points on those structures. optB88-vdW is close kin to rev-vdW-DF2, so their agreement shows little. RPBE has no dispersion, so it binds large fragments too weakly, to the slab and to each other. A star marks what is adsorbed. Energies are electronic, with no zero-point energy unless they say so. PET-MAD ran with D3 dispersion. The slab is Ta48N48, with its lowest 56 atoms held, in a cell of 1.12 nm² by 25 Å, with a dipole correction. Its k-mesh is 2×2 shifted for structures and 3×3 shifted for energies, which are extrapolated from a Gaussian smearing of 0.2 eV. Each energy had a search for lower electronic states. rev-vdW-DF2's also tested for a magnet, and the other methods have spin only where it found one. Each layer is the lowest that was found with every copy whole and touching the slab, and with no atom of the slab over about 1.8 Å from its site. It has to repeat with the cell, so an order that doesn't fit is missed. Copies may not come within bonding distance, of about 1.25 single bonds, except by metal, Si or B atoms, or as bare P. Nothing here tests a layer against breaking up, or against a compound of the film.", "known_errors": ["Against 9 binding energies of H, O and small molecules on Ru, Rh and Ir, derived from measurements, the mean absolute error was 0.33 eV (29% of the mean size) in rev-vdW-DF2, 0.49 (43%) in r²SCAN+rVV10, 0.33 (29%) in optB88-vdW and 0.29 (25%) in RPBE. In rev-vdW-DF2, all of them were too strong. RPBE's error is mostly that of NH₃ and two alkanes, which it binds too weakly or not at all. In rev-vdW-DF2, 7 differences between them of over 0.2 eV (0.61 on average) were 25% off, and 100% had the right sign. So rev-vdW-DF2 missed our pass mark (0.2 eV and 25%, with differences under 50% off and 85% right in sign). Trends between faces are barely tested. No measured case had a halogen, a precursor or a large ligand, or was on Mo or a compound.", "Against the 7 densest layers seen in vacuum on Ru and Rh, the mean absolute error was 0.10 of a layer (17% of the mean size) in rev-vdW-DF2, 0.14 (23%) in r²SCAN+rVV10, 0.10 (17%) in optB88-vdW and 0.08 (14%) in RPBE. Ours end where one more molecule binds by under 30 kT, partly at assumed temperatures, and Cl's and Br's were 56% and 31% too dense in rev-vdW-DF2, though slow sticking may limit the measured ones. Against 2 measured falls of binding with coverage on Ru, the mean absolute error was 0.18 eV (41% of the mean size) in rev-vdW-DF2, 0.15 (34%) in r²SCAN+rVV10, 0.18 (40%) in optB88-vdW and 0.07 (16%) in RPBE. So rev-vdW-DF2 met our pass mark (20% in the layers, and 0.2 eV and 50% in the falls). No measured case was of a large ligand, or on Mo or a compound.", "For 42 random fragments and faces, a search twice as long from another seed differed by 0.010 eV a copy on average over 216 counts (4% of their mean change with coverage), and 0.24 at worst, where no atom of the slab had moved by over 0.8 Å. Where one had, it was 0.037 eV a copy on average over 69 counts (11% of their mean change with coverage), and 0.23 at worst.", "In 54 random cases with no spin in the narrower cells, VASP's r²SCAN+rVV10 gave the changes in a copy's mean energy with coverage within 0.011 eV of this program's on average (2.4% of their mean size), and 0.05 eV at worst."], "search": "At each count the learned potential PET-MAD began 80 to 144 relaxations, of ordered and random arrangements and of changes to the lowest. Another learned potential also ranked the lowest, with short anneals. DFT relaxed up to 4 of each count, and a lower one may exist.", "reaction": "NH3(g) → NH2* + 0.5 H2(g)", "how_to_read": "A further copy's energy is the mean for those added since the row before. Structures have z from the clean slab's highest atom. Distances between copies leave out H. Only the last listed copy vibrates, with everything else still, and it needn't be a typical one.", "clean_face_in_rev-vdW-DF2": {"sides_Å": [[10.74, 0.0], [0.0, 10.42]], "repeats_of_its_smallest_cell": 4, "work_function_eV": 4.28, "highest_atoms_Å": "N 3.90 6.23 -2.36; N 9.27 8.84 -2.36; N 3.90 1.02 -2.36; N 9.27 3.63 -2.36; N 3.04 3.61 -1.82; N 8.41 6.21 -1.82; N 3.04 8.82 -1.82; N 8.41 1.00 -1.82; Ta 4.98 2.63 -1.22; Ta 10.35 5.23 -1.22; Ta 4.98 7.84 -1.22; Ta 10.35 0.02 -1.22; Ta 1.49 2.60 -0.89; Ta 6.86 5.21 -0.89; Ta 1.49 7.81 -0.89; Ta 6.86 0.00 -0.89; N 1.63 5.80 -0.83; N 7.01 8.41 -0.83; N 1.64 0.59 -0.83; N 7.01 3.20 -0.83; Ta 3.73 5.24 -0.56; Ta 9.10 7.85 -0.56; Ta 3.73 0.03 -0.56; Ta 9.10 2.64 -0.56; N 10.74 3.59 0.00; N 5.37 6.20 0.00; N 10.74 8.80 0.00; N 5.37 0.99 0.00"}, "layers": [{"copies": 1, "per_nm²": 0.9, "each_further_copy_eV": {"rev-vdW-DF2": -1.95, "r²SCAN+rVV10": -2.09, "optB88-vdW": -2.02, "RPBE": -1.45, "range": "0.64 eV, 34% of their mean size (0.14 eV without RPBE)", "signs": "agree"}, "in_rev-vdW-DF2": {"copies_by_their_bonds": {"N to 2 Ta": 1}, "bonds_to_the_slab_Å": {"N–Ta": "2.16 to 2.36"}, "mean_bader_charge_e": -0.55, "work_function_eV": 4.01, "largest_move_of_a_slab_atom_Å": 0.14, "the_last_copy's_wavenumbers_cm-1": "201 282 469 597 728 769 1488 3337 3441", "structure_Å": "N 2.59 -1.29 0.91; H 1.81 -0.85 1.41; H 3.11 -1.87 1.56"}}, {"copies": 4, "per_nm²": 3.6, "each_further_copy_eV": {"rev-vdW-DF2": -1.89, "r²SCAN+rVV10": -2.01, "optB88-vdW": -1.96, "RPBE": -1.38, "range": "0.63 eV, 35% of their mean size (0.12 eV without RPBE)", "signs": "agree"}, "mean_of_all_copies_eV": {"rev-vdW-DF2": -1.9, "r²SCAN+rVV10": -2.03, "optB88-vdW": -1.98, "RPBE": -1.4}, "in_rev-vdW-DF2": {"copies_by_their_bonds": {"N to 2 Ta": 4}, "bonds_to_the_slab_Å": {"N–Ta": "2.17 to 2.38"}, "to_the_nearest_other_copy_Å": "5.21", "mean_bader_charge_e": -0.57, "work_function_eV": 3.37, "largest_move_of_a_slab_atom_Å": 0.12, "the_last_copy's_wavenumbers_cm-1": "196 275 458 588 716 761 1486 3328 3435", "structure_Å": "N 2.57 3.91 0.89; H 1.78 4.34 1.39; H 3.08 3.31 1.54; N 2.57 9.12 0.89; H 3.09 8.52 1.54; H 1.79 9.55 1.39; N 7.94 1.30 0.89; H 7.16 1.74 1.39; H 8.46 0.71 1.54; N 7.94 6.51 0.89; H 8.45 5.92 1.54; H 7.15 6.94 1.39"}}, {"copies": 6, "per_nm²": 5.4, "each_further_copy_eV": {"rev-vdW-DF2": -0.97, "r²SCAN+rVV10": -1.09, "optB88-vdW": -0.98, "RPBE": -0.32, "range": "0.77 eV, 92% of their mean size (0.12 eV without RPBE)", "signs": "agree"}, "mean_of_all_copies_eV": {"rev-vdW-DF2": -1.59, "r²SCAN+rVV10": -1.72, "optB88-vdW": -1.64, "RPBE": -1.04}, "in_rev-vdW-DF2": {"copies_by_their_bonds": {"N to 2 Ta": 4, "N to 1 Ta": 2}, "bonds_to_the_slab_Å": {"N–Ta": "2.03 to 2.31"}, "to_the_nearest_other_copy_Å": "2.72 to 3.95", "mean_bader_charge_e": -0.55, "work_function_eV": 3.18, "largest_move_of_a_slab_atom_Å": 0.25, "the_last_copy_is_bonded": "N to 2 Ta", "the_last_copy's_wavenumbers_cm-1": "268 444 479 634 702 766 1513 3338 3415", "structure_Å": "N 2.72 5.39 1.47; H 3.13 5.05 2.35; H 1.76 5.69 1.62; N 4.52 8.73 0.66; H 3.90 8.15 1.24; H 5.35 8.94 1.21; N 2.73 10.61 1.47; H 3.14 10.27 2.35; H 1.77 10.91 1.63; N 9.69 6.26 0.72; H 10.45 6.48 1.38; H 9.07 5.58 1.16; N 9.69 1.05 0.72; H 9.07 0.37 1.16; H 10.45 1.27 1.38; N 4.52 3.52 0.66; H 3.90 2.94 1.24; H 5.36 3.73 1.21"}}, {"copies": 8, "per_nm²": 7.1, "each_further_copy_eV": {"rev-vdW-DF2": -1.13, "r²SCAN+rVV10": -1.22, "optB88-vdW": -1.22, "RPBE": -0.64, "range": "0.58 eV, 55% of their mean size (0.09 eV without RPBE)", "signs": "agree"}, "mean_of_all_copies_eV": {"rev-vdW-DF2": -1.48, "r²SCAN+rVV10": -1.6, "optB88-vdW": -1.54, "RPBE": -0.94}, "in_rev-vdW-DF2": {"copies_by_their_bonds": {"N to 1 Ta": 4, "N to 2 Ta": 4}, "bonds_to_the_slab_Å": {"N–Ta": "2.04 to 2.19"}, "to_the_nearest_other_copy_Å": "2.79", "mean_bader_charge_e": -0.53, "work_function_eV": 3.16, "largest_move_of_a_slab_atom_Å": 0.24, "the_last_copy_is_bonded": "N to 2 Ta", "the_last_copy's_wavenumbers_cm-1": "254 445 478 612 693 766 1504 3319 3415", "structure_Å": "N 2.82 5.62 1.48; H 3.29 5.38 2.35; H 1.84 5.84 1.67; N 8.19 3.02 1.48; H 8.66 2.77 2.35; H 7.21 3.23 1.67; N 4.46 8.73 0.65; H 3.82 8.13 1.19; H 5.24 8.97 1.26; N 2.82 10.84 1.48; H 3.29 10.60 2.35; H 1.85 11.06 1.67; N 9.83 6.13 0.65; H 10.61 6.37 1.26; H 9.19 5.53 1.19; N 8.19 8.23 1.48; H 8.66 7.99 2.35; H 7.21 8.44 1.67; N 9.83 0.92 0.65; H 9.19 0.32 1.19; H 10.61 1.16 1.26; N 4.46 3.52 0.65; H 3.82 2.92 1.19; H 5.24 3.76 1.26"}}, {"copies": 10, "per_nm²": 8.9, "each_further_copy_eV": {"rev-vdW-DF2": -0.28, "r²SCAN+rVV10": -0.4, "optB88-vdW": -0.31, "RPBE": 0.47, "range": "0.87 eV, 238% of their mean size (0.12 eV without RPBE)", "signs": "differ, but only by RPBE's"}, "mean_of_all_copies_eV": {"rev-vdW-DF2": -1.24, "r²SCAN+rVV10": -1.36, "optB88-vdW": -1.29, "RPBE": -0.66}, "in_rev-vdW-DF2": {"copies_by_their_bonds": {"N to 1 Ta": 5, "N to 2 Ta": 5}, "bonds_to_the_slab_Å": {"N–Ta": "2.06 to 2.52"}, "to_the_nearest_other_copy_Å": "2.50 to 2.96", "mean_bader_charge_e": -0.53, "work_function_eV": 3.19, "largest_move_of_a_slab_atom_Å": 0.25, "the_last_copy_is_bonded": "N to 1 Ta", "the_last_copy's_wavenumbers_cm-1": "118 221 372 493 522 649 1495 3388 3494", "structure_Å": "N 7.33 4.82 1.21; H 7.66 3.96 1.66; H 7.02 5.49 1.92; N 4.62 8.72 0.63; H 4.09 8.04 1.18; H 5.44 8.99 1.16; N 10.03 0.92 0.62; H 9.53 0.25 1.21; H 10.88 1.26 1.10; N 7.64 1.59 0.97; H 7.94 1.04 1.78; H 6.70 1.94 1.15; N 2.34 -0.79 1.09; H 2.62 -1.35 1.89; H 1.36 -0.53 1.18; N 2.91 5.90 1.46; H 3.45 5.78 2.31; H 1.92 5.92 1.69; N 4.51 3.62 0.61; H 3.79 3.12 1.16; H 5.32 3.86 1.20; N 1.91 2.36 1.23; H 1.49 2.97 1.94; H 2.38 1.57 1.68; N 9.84 6.19 0.62; H 10.60 6.39 1.28; H 9.12 5.63 1.11; N 8.27 8.42 1.48; H 7.28 8.48 1.71; H 8.80 8.22 2.33"}}, {"copies": 11, "per_nm²": 9.8, "each_further_copy_eV": {"rev-vdW-DF2": 0.35, "r²SCAN+rVV10": 0.23, "optB88-vdW": 0.27, "RPBE": 1.06, "range": "0.83 eV, 174% of their mean size (0.12 eV without RPBE)", "signs": "agree"}, "mean_of_all_copies_eV": {"rev-vdW-DF2": -1.09, "r²SCAN+rVV10": -1.21, "optB88-vdW": -1.15, "RPBE": -0.5}, "in_rev-vdW-DF2": {"copies_by_their_bonds": {"N to 2 Ta": 6, "N to 1 Ta": 5}, "bonds_to_the_slab_Å": {"N–Ta": "2.07 to 2.23"}, "to_the_nearest_other_copy_Å": "2.50 to 2.88", "mean_bader_charge_e": -0.53, "work_function_eV": 3.19, "largest_move_of_a_slab_atom_Å": 0.36, "the_last_copy_is_bonded": "N to 2 Ta", "the_last_copy's_wavenumbers_cm-1": "299 420 487 668 783 828 1525 3327 3428", "structure_Å": "N 3.31 6.23 1.60; H 4.13 6.16 2.21; H 2.49 6.00 2.18; N 7.70 1.77 1.09; H 7.98 1.21 1.89; H 6.71 2.01 1.17; N 2.20 8.99 0.82; H 2.62 8.38 1.53; H 1.38 9.43 1.23; N 9.85 6.20 0.62; H 10.63 6.41 1.25; H 9.14 5.64 1.12; N 4.72 8.80 0.64; H 4.28 8.09 1.24; H 5.58 9.10 1.10; N 7.38 4.84 1.19; H 7.74 3.99 1.63; H 7.10 5.52 1.90; N 8.24 8.43 1.47; H 8.79 8.26 2.31; H 7.25 8.40 1.72; N 10.00 0.91 0.63; H 9.47 0.24 1.20; H 10.84 1.17 1.15; N 4.71 3.60 0.63; H 4.24 2.91 1.23; H 5.59 3.90 1.08; N 3.28 1.01 1.58; H 4.10 1.00 2.19; H 2.47 0.78 2.16; N 2.18 3.83 0.82; H 2.59 3.22 1.54; H 1.35 4.27 1.22"}}, {"copies": 12, "per_nm²": 10.7, "each_further_copy_eV": {"rev-vdW-DF2": 0.69, "r²SCAN+rVV10": 0.65, "optB88-vdW": 0.62, "RPBE": 1.3, "range": "0.68 eV, 83% of their mean size (0.07 eV without RPBE)", "signs": "agree"}, "mean_of_all_copies_eV": {"rev-vdW-DF2": -0.94, "r²SCAN+rVV10": -1.06, "optB88-vdW": -1.0, "RPBE": -0.35}, "in_rev-vdW-DF2": {"copies_by_their_bonds": {"N to 2 Ta": 7, "N to 1 Ta": 5}, "bonds_to_the_slab_Å": {"N–Ta": "2.05 to 2.23"}, "to_the_nearest_other_copy_Å": "2.53 to 2.89", "mean_bader_charge_e": -0.53, "work_function_eV": 3.21, "largest_move_of_a_slab_atom_Å": 0.41, "the_last_copy_is_bonded": "N to 2 Ta", "the_last_copy's_wavenumbers_cm-1": "296 417 491 658 781 825 1522 3319 3430", "structure_Å": "N 3.29 6.23 1.59; H 4.10 6.15 2.21; H 2.46 6.00 2.15; N 8.93 3.17 1.79; H 9.81 3.54 2.14; H 8.47 2.63 2.52; N 2.19 8.97 0.82; H 2.62 8.35 1.51; H 1.37 9.40 1.24; N 9.88 6.20 0.62; H 10.68 6.42 1.23; H 9.16 5.72 1.17; N 4.72 8.81 0.64; H 4.28 8.10 1.24; H 5.58 9.11 1.10; N 7.58 1.11 0.85; H 6.75 1.57 1.25; H 7.97 0.48 1.56; N 7.24 5.23 1.20; H 7.85 4.53 1.67; H 6.75 5.87 1.83; N 8.31 8.46 1.49; H 8.87 8.22 2.31; H 7.32 8.36 1.75; N 10.12 0.87 0.64; H 9.67 0.21 1.27; H 10.98 1.18 1.09; N 4.73 3.62 0.64; H 4.28 2.94 1.26; H 5.62 3.93 1.08; N 3.23 1.00 1.57; H 4.06 1.01 2.18; H 2.43 0.76 2.16; N 2.21 3.80 0.82; H 2.62 3.18 1.52; H 1.38 4.24 1.21"}}, {"copies": 13, "per_nm²": 11.6, "mean_of_all_copies_eV": {"rev-vdW-DF2": -0.8, "r²SCAN+rVV10": -0.89, "optB88-vdW": -0.86, "RPBE": -0.22}, "in_rev-vdW-DF2": {"copies_by_their_bonds": {"N to 2 Ta": 8, "N to 1 Ta": 5}, "bonds_to_the_slab_Å": {"N–Ta": "2.05 to 2.27"}, "to_the_nearest_other_copy_Å": "2.54 to 2.92", "mean_bader_charge_e": -0.53, "work_function_eV": 3.06, "largest_move_of_a_slab_atom_Å": 1.09, "the_last_copy_is_bonded": "N to 1 Ta", "the_last_copy's_wavenumbers_cm-1": "274 302 435 489 537 723 1475 3366 3472", "structure_Å": "N 8.32 8.50 1.48; H 8.90 8.28 2.29; H 7.34 8.40 1.76; N 3.50 6.19 1.68; H 4.40 6.12 2.16; H 2.79 5.86 2.34; N 7.36 1.21 0.85; H 6.53 1.70 1.17; H 7.73 0.66 1.63; N 4.71 8.75 0.69; H 4.36 7.99 1.29; H 5.62 9.01 1.07; N 9.87 0.77 0.62; H 9.35 0.05 1.14; H 10.50 1.23 1.27; N 2.20 4.04 0.88; H 1.34 4.52 1.13; H 2.63 3.71 1.74; N 4.03 0.52 2.37; H 3.40 0.58 3.18; H 4.93 0.15 2.70; N 2.19 8.72 1.03; H 2.65 7.95 1.56; H 1.30 8.95 1.48; N 1.90 1.44 1.28; H 2.11 1.91 2.17; H 1.20 0.72 1.47; N 9.89 6.20 0.63; H 9.18 5.71 1.19; H 10.68 6.44 1.23; N 4.69 3.53 0.64; H 4.25 2.92 1.34; H 5.58 3.85 1.06; N 7.24 5.20 1.19; H 7.85 4.51 1.67; H 6.75 5.85 1.81; N 8.92 3.13 1.79; H 9.80 3.51 2.14; H 8.44 2.63 2.55"}}, {"copies": 14, "per_nm²": 12.5, "mean_of_all_copies_eV": {"rev-vdW-DF2": -0.62, "r²SCAN+rVV10": -0.71, "optB88-vdW": -0.68, "RPBE": -0.01}, "in_rev-vdW-DF2": {"copies_by_their_bonds": {"N to 2 Ta": 9, "N to 1 Ta": 4, "N to 1 N": 1}, "bonds_to_the_slab_Å": {"N–N": "1.47", "N–Ta": "2.05 to 2.43"}, "to_the_nearest_other_copy_Å": "2.49 to 2.66", "mean_bader_charge_e": -0.5, "work_function_eV": 2.87, "largest_move_of_a_slab_atom_Å": 1.0, "the_last_copy_is_bonded": "N to 1 Ta", "the_last_copy's_wavenumbers_cm-1": "243 344 438 567 717 804 1524 3329 3426", "structure_Å": "N 10.08 6.13 0.62; H 11.02 6.30 1.00; H 9.61 5.42 1.21; N 1.86 1.34 1.31; H 2.13 1.84 2.16; H 1.20 0.61 1.61; N 7.37 1.58 0.85; H 6.51 2.11 0.99; H 7.74 1.37 1.77; N 4.13 0.56 2.20; H 3.60 0.79 3.03; H 5.05 0.21 2.48; N 3.46 6.17 1.68; H 4.36 6.11 2.17; H 2.76 5.82 2.34; N 7.65 6.58 0.90; H 7.98 5.88 1.58; H 6.67 6.81 1.08; N 8.72 3.76 1.58; H 9.56 3.61 2.16; H 7.91 3.58 2.19; N 2.23 3.97 0.88; H 1.35 4.40 1.15; H 2.69 3.65 1.73; N 4.68 8.72 0.67; H 4.31 7.98 1.29; H 5.59 8.99 1.06; N 4.73 3.48 0.65; H 4.30 2.86 1.35; H 5.59 3.84 1.08; N -0.35 8.89 1.57; H -1.31 9.24 1.75; H -0.36 7.93 1.95; N 2.20 8.72 1.01; H 1.40 9.02 1.59; H 2.69 7.94 1.50; N 9.86 1.01 0.60; H 9.26 0.45 1.20; H 10.64 1.37 1.15; N 7.47 9.51 1.32; H 7.40 8.51 1.54; H 7.40 10.03 2.19"}}, {"copies": 16, "per_nm²": 14.3, "mean_of_all_copies_eV": {"rev-vdW-DF2": -0.31, "r²SCAN+rVV10": -0.38, "optB88-vdW": -0.33, "RPBE": 0.35}, "in_rev-vdW-DF2": {"copies_by_their_bonds": {"N to 2 Ta": 8, "N to 1 Ta": 4, "N to 1 N and 1 Ta": 4}, "bonds_to_the_slab_Å": {"N–N": "1.44", "N–Ta": "2.10 to 2.39"}, "to_the_nearest_other_copy_Å": "2.49 to 2.69", "mean_bader_charge_e": -0.42, "work_function_eV": 2.39, "largest_move_of_a_slab_atom_Å": 0.28, "the_last_copy_is_bonded": "N to 1 Ta", "the_last_copy's_wavenumbers_cm-1": "272 335 383 483 639 727 1514 3391 3470", "structure_Å": "N 6.97 4.42 1.51; H 7.60 3.64 1.71; H 7.14 5.10 2.25; N 4.70 6.08 1.37; H 5.22 5.39 1.94; H 4.69 6.99 1.85; N 7.61 1.69 0.90; H 6.74 2.18 1.05; H 7.97 1.39 1.81; N 2.24 9.51 0.90; H 2.60 9.21 1.80; H 1.37 10.00 1.05; N 7.61 6.90 0.90; H 6.74 7.39 1.05; H 7.97 6.60 1.81; N 1.60 7.02 1.51; H 1.77 7.70 2.25; H 2.23 6.24 1.71; N 6.97 9.63 1.51; H 7.60 8.85 1.71; H 7.14 10.31 2.25; N 10.07 3.48 1.37; H 10.59 2.79 1.94; H 10.06 4.39 1.85; N 4.59 8.73 0.57; H 5.45 8.97 1.12; H 3.90 8.25 1.14; N 9.96 0.92 0.57; H 10.82 1.16 1.12; H 9.27 0.43 1.14; N 9.96 6.13 0.57; H 10.82 6.37 1.12; H 9.27 5.64 1.14; N 10.07 8.69 1.37; H 10.59 8.00 1.94; H 10.06 9.60 1.85; N 2.24 4.30 0.90; H 2.60 4.00 1.81; H 1.37 4.79 1.05; N 4.59 3.52 0.57; H 5.45 3.76 1.12; H 3.90 3.04 1.14; N 4.70 0.87 1.37; H 5.22 0.19 1.94; H 4.69 1.78 1.85; N 1.60 1.81 1.51; H 2.23 1.03 1.71; H 1.77 2.49 2.25"}}], "denser_layers": "The search stopped once further copies bound over 3.5 eV more weakly than a lone one on PET-MAD. Beyond 13 in the cell further copies bind over 3.5 eV more weakly than a lone one in rev-vdW-DF2, so those rows are forced packings. A real layer may saturate well before that, or take up more by rebuilding the face further.", "unevenness": "In rev-vdW-DF2 these counts lie above patches of a thinner and a denser layer: 6 (0.16 eV a cell). Either the copies gather into islands, or the denser layer rebuilds the face, or the cell or the search missed a lower arrangement.", "lower_structures": ["In rev-vdW-DF2, with 14 in the cell, a start in which two copies came within bonding distance ended 0.49 eV a cell lower, so that layer is at best metastable.", "In rev-vdW-DF2, with 16 in the cell, a start in which two copies came within bonding distance ended 0.72 eV a cell lower, so that layer is at best metastable."], "whether_the_methods_agree_on_further_copies": {"margin_eV": 0.05, "on_each_member's_sign": {"agree": 6, "disagree": 1}, "on_each_pair's_order": {"agree": 21, "disagree": 0}}, "doubts": ["Some of these results are doubtful; see the notes after them."], "notes_on_the_results": {"doubts": ["With 13, 14 in the cell, atoms of the slab move by up to 1.1 Å, which the listed structures don't show. So those energies include a lifting of atoms or a rebuilding of the face, which wasn't searched for itself. They can lie several eV a cell above the lowest, so no further copy's energy is listed between such a row and the next."]}, "run_times": ["a search for a fragment's layers with the learned potential PET-MAD (144 atoms): 6,364 s on 16 vCPUs (Intel Xeon).", "anneals by molecular dynamics, and relaxations with a learned potential, and not DFT, 10 runs (99 to 144 atoms): 86 to 159 s each on one shared H100.", "relaxations with a learned potential, and not DFT, 10 runs (99 to 144 atoms): 1 to 2 s each on one shared H100.", "rev-vdW-DF2 relaxation of a slab in our DFT code, 39 runs (96 to 144 atoms): 72 to 626 s each on 16 vCPUs (AMD EPYC, Intel Xeon).", "rev-vdW-DF2 single point on a slab in our DFT code, with a search for lower electronic states, 12 runs (96 to 144 atoms): 51 to 1,280 s each on 16 vCPUs (AMD EPYC, Intel Xeon).", "r²SCAN+rVV10 single point on a slab in our DFT code, with a search for lower electronic states, 11 runs (96 to 144 atoms): 225 to 787 s each on 16 vCPUs (AMD EPYC, Intel Xeon).", "optB88-vdW single point on a slab in our DFT code, with a search for lower electronic states, 11 runs (96 to 144 atoms): 78 to 180 s each on 16 vCPUs (AMD EPYC, Intel Xeon).", "RPBE single point on a slab in our DFT code, with a search for lower electronic states, 11 runs (96 to 144 atoms): 68 to 166 s each on 16 vCPUs (AMD EPYC, Intel Xeon).", "rev-vdW-DF2 force constants of an adsorbate by finite differences in our DFT code, 10 runs (99 to 144 atoms): 417 to 953 s each on 16 vCPUs (AMD EPYC, Intel Xeon)."]}